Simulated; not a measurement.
{"fragment": "BBB", "formula": "B3", "face": "Mo(321)", "about": "Part of a survey of atoms and small clusters of C, B, Si and P, some with N or O, which a precursor or co-reactant might leave in the thermal atomic layer deposition of Mo on itself. The slab was cut from the crystal at rev-vdW-DF2's lattice (a = 3.149 Å), and is 8.2 Å thick, with its lowest 45% of atoms held. It has narrow (110) terraces, between close-packed steps. In rev-vdW-DF2's tests of this slab with Cl, CO and an adatom, a finer k-mesh than the energies' moved an energy of adsorption by up to 0.02 eV (0.9%), a wider cell (where the site was the same) by 0.010 eV (0.5%), and more held layers by 0.007 eV (0.4%), where the percentages are of those energies' mean size.", "method": "Plane-wave PAW DFT. rev-vdW-DF2 made the structures and vibrations, from starts that learned potentials proposed, and r²SCAN+rVV10, optB88-vdW and RPBE are single points on those structures. optB88-vdW is close kin to rev-vdW-DF2, so their agreement shows little, and RPBE has no dispersion, so it binds large fragments too weakly. A star marks what is adsorbed. Each fragment is alone in its cell on a clean face, where a film that grows is crowded and rough. Energies are electronic, with no zero-point energy unless they say so. The slab is Mo66, with its lowest 30 atoms held, in a cell of 1.11 nm² by 22.5 Å, with a dipole correction. Its k-mesh is 2×2 shifted for structures and 3×3 for energies, which are extrapolated from a Gaussian smearing of 0.2 eV. Each energy had a search for lower electronic states. rev-vdW-DF2's also tested for a magnet, and the other methods have spin only where it found one. Free molecules and solids were relaxed in rev-vdW-DF2 too, in cells and meshes of their own, and each method has one cutoff for them and the slab. Atoms count as bonded within 1.22 times the sum of their covalent radii plus 0.1 Å, and hollows of different stacking aren't told apart. Wavenumbers are with the slab held still, so by the reduced mass the stretch of a bond to one of its atoms is too low, by up to about half where that atom is much the lighter.", "search": "The learned potential PET-MAD relaxed 112 starts, which were made by docking it at random sites. It then tried 64 changes to the lowest. Another learned potential relaxed 144 more starts. DFT relaxed 2 of the proposed structures.", "known_errors": ["Against 9 binding energies of H, O and small molecules on Ru, Rh and Ir, derived from measurements, the mean absolute error was 0.33 eV (29% of the mean size) in rev-vdW-DF2, 0.49 (43%) in r²SCAN+rVV10, 0.33 (29%) in optB88-vdW and 0.29 (25%) in RPBE. In rev-vdW-DF2, all of them were too strong. RPBE's error is mostly that of NH₃ and two alkanes, which it binds too weakly or not at all. In rev-vdW-DF2, 7 differences between them of over 0.2 eV (0.61 on average) were 25% off, and 100% had the right sign. So rev-vdW-DF2 missed our pass mark (0.2 eV and 25%, with differences under 50% off and 85% right in sign). Trends between faces are barely tested. No measured case had a halogen, a precursor or a large ligand, or was on Mo or a compound.", "No measured case had B, Si, P, a bare cluster or a C–C scission, and the error in an energy of formation grows with each atom.", "A random 75 early fragments were searched again, about three times as hard and from another seed. In rev-vdW-DF2 that found a state over 0.1 eV lower (3% of a mean formation energy) in 6 of them, by at most 0.8 eV. The larger ones among them had had about 50 to 65 starts on PET-MAD, where later ones have 112."], "first_starts_that_became_something_else_on_PET-MAD": {"cyclo[BBB]*": 12}, "formation_energy_eV": {"reaction": "3 BH3(g) → BBB* + 4.5 H2(g)", "rev-vdW-DF2": -4.79, "r²SCAN+rVV10": -5.03, "optB88-vdW": -4.28, "RPBE": -4.09, "range": "0.94 eV, 21% of their mean size (0.75 eV without RPBE)", "signs": "agree"}, "formation_energy_per_atom_eV": {"rev-vdW-DF2": -1.6, "r²SCAN+rVV10": -1.68, "optB88-vdW": -1.43, "RPBE": -1.36}, "in_rev-vdW-DF2": {"bonded": "B to 4 Mo (×2); B to 3 Mo", "bonds_to_the_slab_Å": {"B1–Mo(s)": [2.2, 2.24, 2.26, 2.39], "B2–Mo(s)": [2.25, 2.34, 2.43], "B3–Mo(s)": [2.18, 2.27, 2.32, 2.46]}, "own_bonds_Å": {"B1–B2": 1.64, "B2–B3": 1.67}, "bader_charge_e": -1.62, "bader_charges_e": {"B1": -0.58, "B2": -0.42, "B3": -0.62}, "work_function_eV": {"clean": 4.45, "with_it": 4.66}, "d_band_centre_of_the_bonded_atoms_when_clean_eV": -0.2, "largest_move_of_a_slab_atom_Å": 0.29, "wavenumbers_cm-1": "265 286 413 435 451 465 496 787 1017", "poses_and_their_eV_above_it_on_the_structures_mesh": [["B to 4 Mo (×2); B to 3 Mo", 0.0], ["B to 3 Mo; B to 4 Mo; B to 5 Mo", 0.64]], "structure_Å": "B1 0.00 0.00 0.24; B2 -1.46 0.54 0.75; B3 -2.37 1.86 0.29; Mo(s) -1.40 0.62 -1.59; Mo(s) 0.69 -1.30 -1.45; Mo(s) 1.61 1.15 -0.72; Mo(s) -1.37 -1.80 0.09; Mo(s) -3.51 -0.10 0.06; Mo(s) -3.44 2.50 -1.50; Mo(s) -0.50 2.92 -0.57"}, "run_times": ["a search for a fragment's poses with the learned potential PET-MAD (69 atoms): 218 s on 16 vCPUs (Intel Xeon).", "relaxations with a learned potential, and not DFT (69 atoms): 13 s on one shared H100.", "rev-vdW-DF2 relaxation of a slab, 3 runs (66 to 69 atoms): 29 to 146 s each on 16 vCPUs (AMD EPYC, Intel Xeon).", "rev-vdW-DF2 single point on a slab, with a search for lower electronic states, 3 runs (66 to 69 atoms): 15 to 713 s each on 16 vCPUs (AMD EPYC, Intel Xeon).", "r²SCAN+rVV10 single point on a slab, with a search for lower electronic states, 2 runs (66 to 69 atoms): 109 to 161 s each on 16 vCPUs (AMD EPYC).", "optB88-vdW single point on a slab, with a search for lower electronic states, 2 runs (66 to 69 atoms): 31 to 66 s each on 16 vCPUs (AMD EPYC).", "RPBE single point on a slab, with a search for lower electronic states, 2 runs (66 to 69 atoms): 29 to 68 s each on 16 vCPUs (AMD EPYC, Intel Xeon).", "rev-vdW-DF2 force constants of an adsorbate by finite differences in the DFT code (69 atoms): 1,000 s on 16 vCPUs (Intel Xeon)."]}